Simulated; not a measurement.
{"formula": "SrCrO4", "space_group": "P2_1/c", "property": "relaxed structure and ground state", "method": {"name": "r²SCANh", "program": "dft", "in_general": "The crystal is relaxed with density functional theory in a plane-wave PAW code, using r²SCANh, a hybrid of r²SCAN with a tenth of exact exchange, with spin. DFT starts from a learned potential's guess (PET-MAD or PET-OMat) where that lies near the starting structure, and from the starting structure too where the guess goes far. A few collinear magnetic orders are tried wherever a moment survives, and the relaxation keeps the starting symmetry unless such an order lowers it. All this is at 0 K, for perfectly ordered crystals, without zero-point energy, spin–orbit coupling, a Hubbard U or long-range dispersion forces. Here r²SCAN relaxes each crystal first and searches its magnetic orders. r²SCANh then relaxes it again on a coarser k-mesh, and its energy is corrected to the usual mesh by the change that r²SCAN shows between the two. That leaves an error of about 2 meV per atom in an insulator, and up to 20 in a metal. Where both functionals give a crystal no moments and a gap of over 0.15 eV, and r²SCAN shows that the coarser mesh displaces its structure, that is corrected in the same way."}, "values": {"volume_Å3_per_atom": 14.23, "density_g_per_cm3": 3.96, "formation_energy_eV_per_atom": -2.444, "band_gap_eV": 4.05, "least_direct_gap_eV": 4.08, "magnetic_order": "none"}, "structure": {"cell": {"a": 6.721, "b": 7.376, "c": 8.578, "beta": 126.56}, "sites": [["Sr", "4e", 0.1713, 0.1577, 0.2734], ["Cr", "4e", 0.3116, 0.665, 0.197], ["O", "4e", 0.1202, 0.6626, 0.6199], ["O", "4e", 0.2003, 0.5049, 0.2562], ["O", "4e", 0.3299, 0.602, 0.0245], ["O", "4e", 0.4086, 0.2197, 0.1223]], "relaxed_in": "r²SCANh", "starting_structure": "a measured one from the Crystallography Open Database", "before_relaxation": {"space_group": "P2_1/c", "cell": {"a": 6.741, "b": 7.375, "c": 8.591, "beta": 126.77}, "sites": [["Sr", "4e", 0.1699, 0.159, 0.2719], ["Cr", "4e", 0.3108, 0.6649, 0.1977], ["O", "4e", 0.1177, 0.6627, 0.6201], ["O", "4e", 0.2022, 0.5055, 0.2584], ["O", "4e", 0.3275, 0.6012, 0.0256], ["O", "4e", 0.4105, 0.2179, 0.1224]]}}, "measured": ["Measured at an unlisted temperature: a = 6.741 Å, b = 7.375 Å, c = 8.591 Å and β = 126.77° (Effenberger and Pertlik, Zeitschrift für Kristallographie, 1986; COD 9014695). The relaxed volume is 0.2% smaller. In the measured cell, the relaxed fractional coordinates put every atom within 0.03 Å of its measured place."], "notes_on_the_results": {"notes": ["Relaxed SrCrO₄: space group P2_1/c, 24 atoms in the primitive cell, 14.23 Å³ per atom, 3.96 g/cm³", "Neighbours: Sr has 9 O at 2.58 to 2.93 Å [1 more O at 3.28 Å]. Cr has 4 O (2 at 1.62, 1 at 1.63 and 1 at 1.64 Å) [CrO₄ tetrahedron, angles 106 to 112°]. O1 has 1 Cr at 1.64 Å and 3 Sr (1 at 2.63, 1 at 2.71 and 1 at 2.93 Å). O2 has 1 Cr at 1.63 Å and 2 Sr at 2.58 and 2.61 Å. O3 has 1 Cr at 1.62 Å and 2 Sr at 2.59 and 2.74 Å. O4 has 1 Cr at 1.62 Å and 2 Sr at 2.58 and 2.63 Å. The shortest Sr–Cr distance is 3.33 Å.", "Formation energy: −2.444 eV per atom, from fcc Sr (space group Fm-3m, ferromagnetic in the lowest state that our search found in r²SCANh, unlike the real metal; the moments lower it by about 15 meV per atom), antiferromagnetic bcc Cr (space group Im-3m) and O₂ molecules.", "Magnetism: no moments. No lower state with moments came from a search in r²SCAN, or from a start with high spins in r²SCANh.", "r²SCAN had relaxed the crystal to 14.32 Å³ per atom.", "Band gap (r²SCANh): 4.05 eV, indirect, from the zone-boundary point k = (0.5, 0, 0) to a point near k = (0.25, 0.19, 0.18). At their nearest, the two edges' k-points lie 0.28 Å⁻¹ apart. The least direct gap is 4.08 eV, at a point near k = (0.5, 0.09, 0). On this structure r²SCAN's gap is 3.20 eV, from the zone-boundary point k = (0.5, 0, 0) to a point near k = (0.1, 0.17, 0.13), and its least direct gap is 3.23 eV. Here k is in the reciprocal axes of the conventional cell."]}, "run_times": {"this_calculation": ["The learned potential PET-OMat, first guess at the structure, which DFT may not use (24 atoms): 11 s on 4 vCPUs (AMD EPYC).", "r²SCAN single point, 3 runs (24 atoms): from 10 s (36 k-points, spin-polarised) to 16 s (126 k-points) on 16 vCPUs (AMD EPYC), summing to 36 s.", "r²SCAN single point (24 atoms, 12 k-points): 12 s on 4 vCPUs (Intel Xeon).", "r²SCAN relaxation (24 atoms, 36 k-points, 6 steps): 12 s on 16 vCPUs (AMD EPYC).", "r²SCANh single point, 2 runs (24 atoms, 12 k-points): 13 s and 22 s (spin-polarised) on 16 vCPUs (AMD EPYC).", "PBEsol+U single point (24 atoms, 8 k-points, spin-polarised): 19 s on 4 vCPUs (Intel Xeon Platinum 8488C).", "r²SCANh single point (24 atoms, 12 k-points, spin-polarised): 2.3 min on 16 vCPUs (AMD EPYC).", "r²SCANh relaxation (24 atoms, 12 k-points, 5 steps): 40 s on 16 vCPUs (AMD EPYC).", "r²SCAN single point with band energies, 2 runs (24 atoms, 36 k-points): 6 s (bands at 46 k-points) and 11 s (bands at 90 k-points) on 16 vCPUs (AMD EPYC).", "r²SCAN single point with band energies (24 atoms, 36 k-points, bands at 8 k-points): 25 s on 4 vCPUs (Intel Xeon).", "r²SCANh single point with band energies (24 atoms, 20 k-points, bands at 5 k-points): 21 s on 16 vCPUs (AMD EPYC).", "Together these used 84 vCPU-minutes."]}}